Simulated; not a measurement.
{"material": "amorphous Al₅₉La₂₇Hf₇Si₇ oxynitride with 33% N", "family": "amorphous high-κ oxides", "design": {"base": "Al", "second": "Hf", "second_percent": 7, "third": "La", "third_percent": 27, "fourth": "Si", "fourth_percent": 7, "nitrogen": 33}, "nominal_atomic_percent": {"Al": 25.13, "Hf": 2.98, "La": 11.5, "N": 18.94, "O": 38.46, "Si": 2.98}, "method": "The learned potential PET-MAD-S 1.6 cooled 6 melts of about 101 atoms (starting temperature 3600 to 4000 K) at 79 to 87 K/ps, with its pressure corrected to DFT's, to 45% of their starting temperature, and then to 300 K in a few ps. r²SCAN+rVV10 then relaxed each glass's atoms and volume at 0 K. Springs kept the hot anions from pairing. So fast a quench leaves more disorder than a real glass has, and the composition may really crystallise or unmix. VASP then calculated the cells in r²SCAN+rVV10 at one k-point, without spin. A cell counts as relaxed if no force is over 0.15 eV/Å. A learned potential proposes how the ions follow a strain or a field, and directions in which it slides are pinned. That can leave one cell's modulus a fifth too high. The moduli are Voigt's averages, an upper bound. Neighbours are counted within 1.32 times the cation's usual distance to its three nearest anions, and their means are over the cations. The mean bond length averages each kind of bond's median. The formation energy is from the elements' crystals and molecules, whose runs had their own cutoff and k-meshes, with no correction. The electrons' responses are plain r²SCAN's. The spectrum is of independent electrons on a finer mesh, with the empty bands raised by HSE06's shift. Tauc's line is fitted where α is 30,000 to 200,000 per cm, and no gap is given where it ends well below the cells' lowest transitions. The index is at 633 nm, from ε∞ in a finite field, with that spectrum's dispersion.", "check_against_measurements": {"summary": "Against measurements on dense films and bulk glasses of oxides and oxynitrides, this method's mean error, and its root-mean-square error in a change, were: density 1% low and 5% (45 cases); Young's modulus 18% low and 21% (29 cases); index 1% high and 3% (34 cases); dielectric constant κ 3% low and 37% (76 cases); Tauc gap 13% low and 23% (31 cases, and 1 with no value). Over amorphous materials of all sorts, they were 1% high and 2% for 50 bond lengths, and 1% high and 13% for 53 coordination numbers. No formation energy or thermal conductivity was compared.", "properties": {"density": {"bar": "met", "least_change_taken_as_resolved": "12%"}, "Young's modulus": {"bar": "missed, with an error in a change of 21% (23% among films), against a bar of 11% and 64% for predicting no change", "least_change_taken_as_resolved": "26%"}, "refractive index": {"bar": "missed, with an error in a change of 4.1% among films, against a bar of 3.5% and 19% for predicting no change", "least_change_taken_as_resolved": "7%"}, "dielectric constant κ": {"bar": "missed, with an error in a change of 37% (45% among films), against a bar of 15% and 90% for predicting no change", "least_change_taken_as_resolved": "57%"}, "Tauc gap": {"bar": "missed, with an error in a change of 23%, against a bar of 9% and 39% for predicting no change", "least_change_taken_as_resolved": "26%"}, "mean bond length": {"bar": "missed, with an error in a change of 2.7% among films, against a bar of 2% and 22% for predicting no change", "least_change_taken_as_resolved": "4%"}, "mean coordination number": {"bar": "missed, with an error in a change of 13% (15% among films), against a bar of 10% and 69% for predicting no change", "least_change_taken_as_resolved": "17%"}}}, "density_g_per_cm3": {"mean": 4.753, "standard_error": 0.019, "cells": 6}, "youngs_modulus_gpa": {"mean": 122.862, "standard_error": 4.159, "cells": 6}, "refractive_index": {"mean": 2.004, "standard_error": 0.004, "cells": 4}, "static_dielectric_constant": {"mean": 16.131, "standard_error": 0.469, "cells": 4}, "tauc_gap_ev": {"mean": 4.254, "standard_error": 0.068, "cells": 4}, "mean_coordination": {"mean": 4.969, "standard_error": 0.019, "cells": 6}, "mean_bond_length_angstrom": {"mean": 2.114, "standard_error": 0.002, "cells": 6}, "formation_energy_ev_per_atom": {"mean": -2.714, "standard_error": 0.007, "cells": 6}, "reuss_lower_bound_on_youngs_modulus_gpa": 106.429, "neighbours": {"Al": {"N": {"number": 1.627, "median_distance_angstrom": 1.856}, "O": {"number": 2.471, "median_distance_angstrom": 1.796}}, "Hf": {"N": {"number": 2.333, "median_distance_angstrom": 2.102}, "O": {"number": 3.111, "median_distance_angstrom": 2.107}}, "La": {"N": {"number": 1.957, "median_distance_angstrom": 2.599}, "O": {"number": 5.043, "median_distance_angstrom": 2.539}}, "N": {"Al": {"number": 2.165, "median_distance_angstrom": 1.856}, "Hf": {"number": 0.365, "median_distance_angstrom": 2.102}, "La": {"number": 1.191, "median_distance_angstrom": 2.599}, "Si": {"number": 0.287, "median_distance_angstrom": 1.718}}, "O": {"Al": {"number": 1.615, "median_distance_angstrom": 1.796}, "Hf": {"number": 0.239, "median_distance_angstrom": 2.107}, "La": {"number": 1.509, "median_distance_angstrom": 2.539}, "Si": {"number": 0.167, "median_distance_angstrom": 1.654}}, "Si": {"N": {"number": 1.833, "median_distance_angstrom": 1.718}, "O": {"number": 2.167, "median_distance_angstrom": 1.654}}}, "spectrum": {"note": "Near and below the gap it includes the defect states that so fast a quench leaves.", "photon_energy_ev": [3.3, 3.8, 4.3, 4.8, 5.3, 5.8, 6.3, 6.8, 7.3], "epsilon_2": [0.0, 0.0, 0.03, 0.271, 0.914, 1.586, 2.374, 2.87, 3.414]}, "notes_on_the_results": {"remarks": ["HSE06's highest filled and lowest empty levels at Γ, which may be a defect's, lie 4.24, 3.92, 3.92, 4.00 eV apart in the cells. It puts the six levels on each side of the gap 1.01 eV further apart, on average, than r²SCAN does.", "Tauc's line is fitted to the cells' mean r²SCAN spectrum of independent electrons, raised by that much, where α is 30,000 to 200,000 cm⁻¹. α first reaches 10,000 cm⁻¹ at 4.55 eV and 100,000 cm⁻¹ at 5.30 eV.", "The cells' own indices are 2.013, 1.998, 1.996, 2.008, and those cells' mean density is 4.759 g/cm³."]}, "run_times": ["melt and quench on the learned potential PET-MAD-S 1.6 (with VASP's single points, to correct its pressure), 6 runs (101 to 103 atoms): 3,400 to 6,140 s each on 4 vCPUs (AMD EPYC, Intel Xeon).", "r²SCAN+rVV10 relaxation in VASP, 6 runs (101 to 103 atoms): 434 to 728 s each on 16 vCPUs (AMD EPYC, Intel Xeon).", "r²SCAN response to a field in VASP, 4 runs (101 to 103 atoms): 1,318 to 2,484 s each on 16 vCPUs (AMD EPYC, Intel Xeon).", "r²SCAN+rVV10 force constants in VASP, 4 runs (101 to 103 atoms): 713 to 989 s each on 16 vCPUs (AMD EPYC, Intel Xeon).", "r²SCAN+rVV10 elastic constants in VASP, 6 runs (101 to 103 atoms): 1,029 to 1,833 s each on 16 vCPUs (AMD EPYC, Intel Xeon).", "HSE06 levels in VASP, 4 runs (101 to 103 atoms): 242 to 329 s each on 16 vCPUs (AMD EPYC, Intel Xeon).", "r²SCAN optical spectrum in VASP, 4 runs (101 to 103 atoms): 476 to 757 s each on 16 vCPUs (AMD EPYC, Intel Xeon).", "r²SCAN response to a field in VASP (again, by damped steps, as the Born charges had missed their sum rule) (101 atoms): 3,376 s on 16 vCPUs (AMD EPYC)."]}